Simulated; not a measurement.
{"formula": "ZnO", "space_group": "Pm-3n", "property": "band gap", "method": {"name": "HSE06, without phonons or spin–orbit coupling, but for the values that name the coupling", "program": "dft", "known_error": "In our tests on 31 oxides and halides of Zn, Cd, Ga, In, Ge, Sn or Sb, HSE06's gap was nearly always narrower than the measured one, by 0.55 eV on average."}, "caution": "The crystal's structure or ground state is in some doubt; see the notes after the results.", "values": {"band_gap_eV": 2.7, "gap_type": "direct", "valence_top_at": "Γ", "conduction_bottom_at": "Γ", "least_direct_gap_eV": 2.7, "band_gap_with_spin_orbit_eV": 2.68}, "measured": ["Measured on ZnO (phase not stated): band gap 3.2 eV (probably optical gap).", "Measured on ZnO (P63mc): band gap 3.37 eV (300 K).", "Measured on ZnO (hexagonal): band gap 3.3 eV (4 K, direct).", "Measured on ZnO (hexagonal, P63mc): band gap 3.3 eV.", "Measured on ZnO (phase not stated): band gap 3.37 eV (intrinsic ZnO).", "Measured on ZnO (wurtzite, P63mc): band gap 3.35 eV (300 K, direct)."], "structure": {"cell": {"a": 5.58}, "sites": [["Zn", "6c", 0.25, 0, 0.5], ["O", "6d", 0.25, 0.5, 0]], "relaxed_in": "r²SCAN", "starting_structure": "a calculated one from the Open Quantum Materials Database"}, "ground_state": {"method": "r²SCAN", "program": "dft", "energy_above_hull_meV_per_atom": 102, "band_gap_eV": 1.38, "magnetic_order": "none"}, "notes_on_the_results": {"notes": ["The gap with spin–orbit coupling is HSE06's, less the 0.02 eV that the coupling takes from the gap in r²SCAN on this structure.", "The remaining notes are on the crystal's structure and ground state.", "The crystal lies 102 meV per atom above another structure of this formula, a measured one (COD 2300450) in space group P6_3mc."]}, "run_times": {"this_property": ["HSE06 single point with band energies (12 atoms, 5×5×5 k-mesh, bands at 2 k-points): 21 s on 16 vCPUs (Intel Xeon).", "r²SCAN+SOC single point with band energies (12 atoms, 54 k-points, with a search for the band edges over many further k-points): 6 s on 16 vCPUs (AMD EPYC).", "Together these used 7.2 vCPU-minutes.", "Of these, the runs added for a study of the band edges with spin–orbit coupling (methods run: r²SCAN+SOC) used 96 vCPU-seconds.", "A calculation may also rest on runs that weren't added for it."]}}